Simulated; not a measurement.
{"formula": "WMoF6", "space_group": "R-3", "property": "lattice thermal conductivity", "of": {"temperature_K": 600}, "method": {"name": "the phonons' Boltzmann equation with three-phonon, four-phonon and isotope scattering but none by spins, and wave-like tunnelling between branches, on forces from r²SCAN+U", "program": "The DFT code, phono3py 4.13 and FourPhonon 1.3, with our own scripts for the force constants", "known_error": "In our test of r²SCAN near 300 K on 7 crystals with such strongly damped phonons, it was typically a factor of 1.4 from the measured value, and mostly too low. None of those was a metal or a magnet, or held hydrogen."}, "notes": ["W and Mo are ordered here on sites with like surroundings, over which a real sample may mix them at random. The conductivity is the ordered model's. Scattering by disorder is left out, so the disordered alloy's may be several times lower, above all where it mixes unlike masses.", "The conductivity is a mean over directions, for the perfect lattice as it is at 0 K, whether or not that survives to this temperature.", "The force constants were fitted to the forces in 170 randomly displaced supercells, with Born charges found by perturbation theory with PBEsol+U, on the crystal as relaxed in that, with a U of 4.38 eV on Mo and 6.2 eV on W.", "The forces are those of the ferrimagnetic state that was calculated, at 0 K. Heat that the spins carry is left out, and so is their scattering of phonons. That scattering would lower the lattice's part, above all where the spins are disordered. In our test at 300 K, MnF₂, MnO and MnTe, and NiO and Fe₂O₃ with a U, came out at 0.7 to 1.4 times their measured conductivities, but Cr₂O₃ at 3.4 times.", "The strongest bonds set the cubic forces' share, which says little of a loosely held atom.", "The carriers' medians are weighted by the heat that each mode carries, and that of the free path needn't be the product of the other two. These medians follow whichever modes still carry the heat, so more scattering can raise them.", "Branches are counted from the lowest at each wavevector.", "The phonons' mesh has 1,089 wavevectors, and a listed mode's share of the heat is that of all its equivalent wavevectors together. The modes nearest Γ also stand for the longer waves that the mesh misses, so their shares, and those of the lowest frequencies, depend on the mesh. The four-phonon rates are sampled at random, so the lifetime and share of a mode that is scattered mostly that way can be far off.", "Tunnelling between branches is in the conductivity, and is left out of the shares of the heat and of the medians.", "The heat capacity and the diffusivity too are the vibrations' alone.", "Wavevectors q are in the reciprocal axes of the conventional cell.", "The values leave out spin–orbit coupling.", "The remaining notes are on the crystal's structure and ground state.", "The gap in r²SCAN+U may be too narrow, but a U on Mo or W can also open a gap in a crystal that is really a metal.", "The magnetic orders were compared without spin–orbit coupling, which is strong on W, and can change which is lowest.", "r²SCAN+U can choose the wrong magnetic order, or give one to a crystal that really has none."], "caution": "Some of these results are doubtful; see the notes after them.", "values": {"conductivity_W_per_m_K": 3.2, "conductivity_by_axis_W_per_m_K": {"a": 2.7, "b": 2.7, "c": 4.2}, "isotopically_pure_conductivity_W_per_m_K": 3.2, "conductivity_in_100_nm_grains_W_per_m_K": 2.8, "conductivity_by_axis_within_one_100_nm_grain_W_per_m_K": {"a": 2.4, "b": 2.4, "c": 3.7}, "frequency_below_which_heat_is_carried_in_100_nm_grains_cm-1": {"50%": 57, "90%": 155}, "percent_of_heat_by_the_lowest_three_branches_in_100_nm_grains": 82, "lattice_thermal_diffusivity_mm2_per_s": 1.2, "isochoric_heat_capacity_MJ_per_m3_K": 2.77, "heat_carriers": {"median_free_path_nm": 8.9, "median_speed_km_per_s": 2.9, "median_lifetime_ps": 2.9, "percent_of_heat_capacity_that_carries_half_the_heat": 2.5}, "frequency_below_which_heat_is_carried_cm-1": {"50%": 51, "90%": 142}, "percent_of_heat_by_frequency_cm-1": {"0 to 50": 49, "50 to 100": 36, "100 to 150": 7, "150 to 200": 2, "200 to 250": 1, "250 to 300": 3, "over 300": 3}, "percent_of_heat_by_branch": {"1": 33, "2": 33, "3": 18, "4": 1, "5": 2, "6": 2, "7 to 24": 10}, "modes_that_carry_the_most_heat": [{"branch": 2, "at": "q = (1/11, 0, 0)", "equivalent_wavevectors": 6, "frequency_cm-1": 13, "speed_km_per_s": 3.5, "lifetime_ps": 31, "percent_of_heat": 4.7}, {"branch": 1, "at": "q = (1/11, 0, 0)", "equivalent_wavevectors": 6, "frequency_cm-1": 12, "speed_km_per_s": 3.3, "lifetime_ps": 29, "percent_of_heat": 4.0}, {"branch": 3, "at": "q = (1/11, 0, 0)", "equivalent_wavevectors": 6, "frequency_cm-1": 21, "speed_km_per_s": 3.9, "lifetime_ps": 11, "percent_of_heat": 2.1}, {"branch": 2, "at": "q = (0, 1/11, 1/3)", "equivalent_wavevectors": 6, "frequency_cm-1": 15, "speed_km_per_s": 2.8, "lifetime_ps": 19, "percent_of_heat": 1.8}, {"branch": 1, "at": "q = (0, 1/11, 1/3)", "equivalent_wavevectors": 6, "frequency_cm-1": 14, "speed_km_per_s": 2.4, "lifetime_ps": 21, "percent_of_heat": 1.4}, {"branch": 2, "at": "q = (2/11, 0, 0)", "equivalent_wavevectors": 6, "frequency_cm-1": 26, "speed_km_per_s": 3.5, "lifetime_ps": 9.1, "percent_of_heat": 1.0}, {"branch": 2, "at": "q = (2/11, −1/11, 1/3)", "equivalent_wavevectors": 6, "frequency_cm-1": 26, "speed_km_per_s": 3.4, "lifetime_ps": 7.9, "percent_of_heat": 0.9}, {"branch": 1, "at": "q = (2/11, −1/11, 1/3)", "equivalent_wavevectors": 6, "frequency_cm-1": 20, "speed_km_per_s": 2.7, "lifetime_ps": 13, "percent_of_heat": 0.9}], "heat_capacity_weighted_anharmonic_linewidth_percent_of_frequency": 7.8, "cubic_forces_at_classical_thermal_displacements_percent_of_harmonic": 28, "four_phonon_percent_of_heat_carrying_phonons_scattering": 24, "tunnelling_percent_of_conductivity": 15}, "structure": {"cell": {"a": 5.159, "c": 14.804}, "sites": [["W", "3a", 0, 0, 0], ["Mo", "3b", 0, 0, 0.5], ["F", "18f", -0.0006, 0.3571, 0.2493]], "relaxed_in": "r²SCAN+U (U = 3 eV on W and 2.7 eV on Mo)", "starting_structure": "a calculated one from the Alexandria database"}, "ground_state": {"method": "r²SCAN+U", "program": "dft", "energy_above_hull_meV_per_atom": 0, "magnetic_order": "ferrimagnetic"}, "notes_on_the_results": {"notes": ["The conductivity would be 30% higher without four-phonon scattering, and 2% lower in the relaxation-time approximation.", "Our own correction for the longest sound waves, which phono3py's mesh samples poorly, gives 7% of the conductivity.", "The grains' walls are taken to scatter every phonon. The conductivity in grains includes 0.49 W/(m K) of tunnelling, which was calculated again with the walls' scattering added to the modes' widths. The values by axis within one grain include tunnelling.", "Tunnelling isn't calculated again for the mean values without four-phonon scattering and with one isotope of each element, but is held at 0.49 W/(m K).", "By the fitted force constants, the lowest optical mode at Γ is 116 cm⁻¹, with 100% of its kinetic energy on F; and the lowest mode of the waves that double the cell, at q = (0, 1/2, 1), is 61 cm⁻¹, with 55% of its kinetic energy on W, 24% on Mo and 21% on F. A mode can be low because its atoms are heavy, so these shares needn't show which atom is held most loosely.", "At 600 K its phonons are strongly damped. Heat then also shifts their frequencies, which is left out, and can change the value by a third or more.", "A separate calculation of its harmonic spectrum, by frozen waves, found no imaginary mode at its own wavevectors."]}, "run_times": {"this_property": ["Drawing of randomly displaced supercells: 1 s on 4 vCPUs (AMD EPYC).", "r²SCAN+U single point, 126 runs (spin-polarised): from 9 s (24 atoms, 18 k-points) to 19 s (40 atoms, 9 k-points) on 16 vCPUs (AMD EPYC), summing to 27 min.", "r²SCAN+U single point, 48 runs (spin-polarised): from 14 s (24 atoms, 9 k-points) to 27 s (32 atoms, 9 k-points) on 4 vCPUs (AMD EPYC), summing to 15 min.", "PBEsol+U single point, 2 runs (8 atoms, spin-polarised): 6 s (98 k-points) and 12 s (7×7×7 k-mesh) on 4 vCPUs (AMD EPYC).", "PBEsol+U relaxation (8 atoms, 98 k-points, spin-polarised, 7 steps): 14 s on 4 vCPUs (AMD EPYC).", "PBEsol+U single point with band energies, 2 runs (8 atoms, 7×7×7 k-mesh, spin-polarised): 13 s (bands at 13 k-points) and 20 s (bands at 92 k-points) on 4 vCPUs (AMD EPYC).", "PBEsol+U DFPT permittivity and Born charges with their ground state (8 atoms, 98 k-points, further k-points of its own for the field's response, spin-polarised): 13 s on 16 vCPUs (AMD EPYC).", "phono3py and FourPhonon, phonon Boltzmann transport with three-phonon scattering and randomly sampled four-phonon processes, after a fit of force constants to given forces (8 atoms, 1,089 three-phonon q-points): 2.8 min on 16 vCPUs (AMD EPYC).", "Together these used 9.1 vCPU-hours."]}}